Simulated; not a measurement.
{"formula": "MgRuSn4", "space_group": "I4/mcm", "property": "orbital make-up of the electronic states", "method": {"name": "r²SCAN, with Löwdin's projections of the states", "program": "our DFT code", "known_error": "In our tests on 61 crystals, our DFT code and VASP agreed within 0.05 eV on a centre and 1 point on a share nine times in ten, but another choice of orbitals often changes a share by 10 to 60% of itself, and typically moves a centre by 0.1 eV, or by 0.3 for an early metal's d and 0.7 for a metal's p."}, "notes": ["Our DFT code projects the states on free atoms' orbitals, made orthogonal by Löwdin's method, and our own script averages over energy, so counts and shares are approximate.", "A shell's centre is the mean energy of the middle 80% of its filled states, over all its element's atoms, and its marks are the means around their 10% and 90% points. Its count includes its share of the bonds, so a formally empty shell has one too.", "Energies are from the Fermi level, and states are counted down to −12 eV, or −17 for Sn 5s and Sn 5p. A shell may have gaps between its marks, so its centre is a mean and needn't be a level. Weight in a distant band can pull a mark far out, and the centre too.", "Densities of states are of both spins, and are converged to about 5%, except beside narrow peaks and in dips. Those at the Fermi level are averaged over about 0.1 eV, so beside a steep edge they take in its tail.", "The rest of the states lies in shells that aren't named, such as most elements' outer s, or in no orbital, as between the atoms. Most metals' empty p shells aren't projected on, so their neighbours' counts and shares take in part of that weight.", "These states are calculated without spin–orbit coupling, which would split Sn 5p."], "structure": {"cell": {"a": 6.779, "c": 11.3}, "sites": [["Mg", "4c", 0, 0, 0], ["Ru", "4a", 0, 0, 0.25], ["Sn", "16l", 0.1546, 0.6546, 0.1398]], "relaxed_in": "r²SCAN", "starting_structure": "a measured one from the Crystallography Open Database"}, "values": {"filled_shells": {"Ru 4d": {"electrons_per_atom": 7.6, "centre_eV": -2.76, "lower_mark_eV": -4.9, "upper_mark_eV": -1.5}, "Sn 5s": {"electrons_per_atom": 1.5, "centre_eV": -7.68, "lower_mark_eV": -10.8, "upper_mark_eV": -3.0}, "Sn 5p": {"electrons_per_atom": 2.7, "centre_eV": -3.79, "lower_mark_eV": -8.6, "upper_mark_eV": -1.3}}, "states_at_the_fermi_level_per_eV_per_atom": 0.22, "mean_states_per_eV_per_atom_in_ranges_from_the_fermi_level": {"−1.5 to 0 eV": 0.28, "−0.3 to 0 eV": 0.1, "0 to 0.3 eV": 0.41, "0 to 1.5 eV": 0.5}, "shares_at_the_fermi_level_percent": {"Ru 4d": 37, "Sn 5p": 35, "Sn 5s": 23, "the rest": 5}, "states_at_the_fermi_level_per_eV_per_atom_of_its_element": {"Ru 4d": 0.49, "Sn 5s": 0.076, "Sn 5p": 0.12}}, "ground_state": {"method": "r²SCAN", "program": "our DFT code", "energy_above_hull_meV_per_atom": 0, "magnetic_order": "none"}, "notes_on_the_results": {"notes": ["Within 1.5 eV of the Fermi level the density of states, per eV and atom and averaged over about 0.1 eV, is highest (0.66) at the lower end of that range. Within 1.5 eV of the Fermi level it is lowest (0.083) at −0.25 eV."]}, "run_times": {"this_property": ["Our DFT code, r²SCAN single point with density of states (12 atoms, 7×7×7 k-mesh, 12×12×12 k-mesh for the density of states): 38 s on 16 vCPUs (Intel Xeon)."]}}